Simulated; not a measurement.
{"formula": "KPuSn2F8", "space_group": "P-1", "property": "effective masses", "method": {"name": "r²SCAN without spin–orbit coupling or phonons, as the bare bands' conductivity masses, averaged over each edge's carriers at 300 K", "program": "The DFT code and BoltzTraP2 26.3.1"}, "notes": ["The layers lie in the ac plane.", "A carrier's mass is the harmonic mean over directions.", "The distance to the next band is the least at one k-point, among the states within 0.1 eV of the edge.", "A density-of-states mass is that of one band with both spins which would hold as many carriers.", "The moments are held in their order, which a real crystal may have lost at 300 K. Another order, even of nearly the same energy, can halve or double a heavy mass.", "Values are capped at 50 mₑ. A heavier mass is only rough, and the interpolation's noise can make it far too light.", "In reality an actinide's 5f bands are much changed by spin–orbit coupling and by correlation, which are left out, so the figures for any edge that is made of them are only a rough guide.", "Coordinates of k are in the reciprocal axes of the conventional cell.", "The remaining notes are on the crystal's structure and ground state.", "A partly filled 5f shell has several states in r²SCAN, and a calculation can end in one that is up to 0.1 eV per atom above the lowest, with another gap and another ranking of the magnetic orders.", "r²SCAN puts the filled 5f levels of plutonium too high and the empty ones too low, so the real gap may be much wider than r²SCAN's, as it was by 1.5 to 2 eV in our tests of three dioxides.", "With spin–orbit coupling a gap in r²SCAN is usually too narrow, so it needn't be nearer the real one than the gap without.", "r²SCAN can choose the wrong magnetic order, or give one to a crystal that really has none."], "caution": "Some of these results are doubtful; see the notes after them.", "structure": {"cell": {"a": 4.252, "b": 6.186, "c": 8.233, "alpha": 85.93, "beta": 89.59, "gamma": 90.14}, "sites": [["K", "1a", 0, 0, 0], ["Pu", "1b", 0, 0, 0.5], ["Sn", "2i", 0.4958, 0.4625, 0.2464], ["F", "2i", 0.0049, 0.3017, 0.2765], ["F", "2i", 0.0051, 0.7982, 0.2887], ["F", "2i", 0.4971, 0.7329, 0.9452], ["F", "2i", 0.4984, 0.8178, 0.5718]], "relaxed_in": "r²SCAN", "starting_structure": "a calculated one from the Alexandria database"}, "values": {"electron_mass_mₑ": 29, "electron_masses_by_direction_mₑ": {"along a": 11, "at 14° from [01−1]": "over 50", "at 2° from [011]": "over 50"}, "electron_mass_within_layers_mₑ": 21, "electron_density_of_states_mass_mₑ": 9.7, "effective_density_of_conduction_states_at_300_K_per_cm3": 7.6e+20, "conduction_bottom_at": "zone-boundary point k = (0, 0.5, 0)", "distance_to_the_next_conduction_band_of_its_spin_eV": 0.33, "distance_to_the_conduction_bottom_of_the_other_spin_eV": 0.65, "hole_mass_mₑ": "over 50", "hole_masses_by_direction_mₑ": {"along a": "over 50", "along b": "over 50", "normal to the ab plane": "over 50"}, "hole_mass_within_layers_mₑ": "over 50", "hole_density_of_states_mass_mₑ": 32, "effective_density_of_valence_states_at_300_K_per_cm3": 4.6e+21, "valence_top_at": "zone-boundary point k = (0.5, 0, 0)", "distance_to_the_next_valence_band_of_its_spin_eV": 0.0, "distance_to_the_valence_top_of_the_other_spin_eV": 2.24}, "ground_state": {"method": "r²SCAN", "program": "dft", "energy_above_hull_meV_per_atom": 73, "magnetic_order": "ferromagnetic", "kind_of_order_is_decided_in_this_method": false}, "notes_on_the_results": {"notes": ["Electrons, whose edge lies at the zone-boundary point k = (0, 0.5, 0): 11.0 mₑ along a, 110 at 14° from [01−1] and 220 at 2° from [011], with a harmonic mean of 28.7. Within the layers the mass runs from 11.0 mₑ along a to 160 along c, with a harmonic mean of 20.6, or 18.1 with the heavier counted as 50. Their density-of-states mass, that of one band with both spins which would hold as many carriers as all their valleys do, is 9.70 mₑ. At the edge's own wavevector, the next band of its spin lies 0.45 eV higher. Among the states within 0.1 eV of the edge, that vertical distance falls to about 0.33 eV. The other spin's edge lies about 0.65 eV higher.", "Holes, whose edge lies at the zone-boundary point k = (0.5, 0, 0): 51 mₑ along a, 3500 along b and 60000 normal to the ab plane, with a harmonic mean of 150. Within the layers the mass runs from 51 mₑ along a to 56000 along c, with a harmonic mean of 100. Their density-of-states mass, that of one band with both spins which would hold as many carriers as all their valleys do, is 32.2 mₑ. Two bands of one spin meet at the edge, to within 5 meV. The other spin's edge lies about 2.24 eV lower.", "HSE06 puts the conduction bottom at Γ, so the electrons' masses may differ from these.", "HSE06 puts the valence top at zone-boundary point k = (0.5, −0.5, 0), so the holes' masses may differ from these.", "The gap of these bands, 1.24 eV, is well under HSE06's, 3.64, so their edges may be other states than the real ones, or have other shapes.", "The remaining notes are on the crystal's structure and ground state.", "The crystal's relaxation moved far from the starting structure.", "The crystal's structure is within 0.1 Å of space group P2/m.", "The ground state's moments on plutonium are the spins alone, without the orbital moments that spin–orbit coupling brings. The real moments on plutonium, and their order, may be quite different, or they may vanish.", "The magnetic order is undecided, since the lowest states are too close to rank with confidence.", "The gap depends on the order: in r²SCAN and on the same k-points, another state, with opposed spins and no net moment, has a gap that is 0.07 eV wider."], "on_the_method": {"known_error": "We have no test on magnets or on bands as narrow as its electrons' and holes', whose masses depend strongly on the functional, and whose real carriers often hop as small polarons."}}, "run_times": {"this_property": ["r²SCAN single point with band energies, 4 runs (12 atoms, 180 k-points, spin-polarised): from 62 s (bands at 40 k-points) to 1.9 min (bands at 320 k-points) on 16 vCPUs (Intel Xeon), summing to 5.5 min.", "BoltzTraP2, band interpolation and Boltzmann transport (12 atoms, 6 bands, 122 irreducible k-points): 3 s on 4 vCPUs (AMD EPYC).", "Together these used 89 vCPU-minutes."]}}